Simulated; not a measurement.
{"formula": "Rb3Ac(BO3)2", "space_group": "P-3m1", "property": "orbital make-up of the electronic states", "method": {"name": "r²SCAN, with Löwdin's projections of the states", "program": "our DFT code", "known_error": "In our tests on 61 crystals, our DFT code and VASP agreed within 0.05 eV on a centre and 1 point on a share nine times in ten, but another choice of orbitals often changes a share by 10 to 60% of itself, and typically moves a centre by 0.1 eV, or by 0.3 for an early metal's d and 0.7 for a metal's p."}, "notes": ["Our DFT code projects the states on free atoms' orbitals, made orthogonal by Löwdin's method, and our own script averages over energy, so counts and shares are approximate.", "A shell's centre is the mean energy of the middle 80% of its filled states, over all its element's atoms, and its marks are the means around their 10% and 90% points. Its count includes its share of the bonds, so a formally empty shell has one too.", "What a shell has below the lowest energy that is counted, as in the 2s bands of N, O and F, is left out, so its count can be short.", "Energies are from the valence-band top, and states are counted down to −12 eV, or −17 for Rb 4p. A shell may have gaps between its marks, so its centre is a mean and needn't be a level. Weight in a distant band can pull a mark far out, and the centre too.", "The shares of the highest filled and the lowest empty state are means over any states that are degenerate with them. Those within 0.3 eV can differ, since a flatter band nearby can outweigh that state.", "The d shell of Ac is wide enough to take in part of the neighbours' states, so its weight in the filled states can be too high.", "The f shell of Ac is empty in the free atom, so its count is mixed in from other states, and its weight in the filled states depends much on the projection.", "These states are calculated without spin–orbit coupling, which would split Rb 4p.", "The remaining notes are on the crystal's structure and ground state.", "The gap in r²SCAN is typically 20 to 30% too narrow, by our tests."], "caution": "Some of these results are doubtful; see the notes after them.", "structure": {"cell": {"a": 5.824, "c": 7.253}, "sites": [["Rb", "1a", 0, 0, 0], ["Rb", "2d", "1/3", "2/3", 0.2296], ["Ac", "1b", 0, 0, 0.5], ["B", "2d", "1/3", "2/3", 0.7121], ["O", "6i", 0.1958, 0.8042, 0.7121]], "relaxed_in": "r²SCAN", "starting_structure": "a calculated one from the Alexandria database"}, "values": {"filled_shells": {"Rb 4p": {"electrons_per_atom": 5.9, "centre_eV": -10.11, "lower_mark_eV": -10.4, "upper_mark_eV": -9.8}, "Ac 6d": {"electrons_per_atom": 1.2, "centre_eV": -3.15, "lower_mark_eV": -7.3, "upper_mark_eV": -1.0}, "Ac 5f": {"electrons_per_atom": 0.5, "centre_eV": -2.38, "lower_mark_eV": -6.8, "upper_mark_eV": -0.7}, "B 2p": {"electrons_per_atom": 1.1, "centre_eV": -3.9, "lower_mark_eV": -4.6, "upper_mark_eV": -3.5}, "O 2p": {"electrons_per_atom": 4.9, "centre_eV": -2.3, "lower_mark_eV": -4.9, "upper_mark_eV": -0.6}}, "shares_within_0.3_eV_of_the_valence_band_top_percent": {"O 2p": 96, "Ac 5f": 1, "the rest": 2}, "shares_within_0.3_eV_of_the_conduction_band_bottom_percent": {"Ac 6d": 10, "O 2p": 1, "B 2p": 1, "the rest": 88}, "shares_of_the_highest_filled_state_percent": {"O 2p": 99, "the rest": 1}, "shares_of_the_lowest_empty_state_percent": {"Ac 6d": 10, "B 2p": 1, "the rest": 90}}, "ground_state": {"method": "r²SCAN", "program": "our DFT code", "energy_above_hull_meV_per_atom": 0, "magnetic_order": "none"}, "notes_on_the_results": {"notes": ["The highest energy at which Rb 4p holds most of the states is −9.77 eV, and the next band begins 3.85 eV above that.", "The rest of the states lies in shells that aren't named, such as most elements' outer s, or in no orbital, as between the atoms. At the conduction-band bottom it is so large that the named shells are a poor description. Most metals' empty p shells aren't projected on, so their neighbours' counts and shares take in part of that weight."]}, "run_times": {"this_property": ["Our DFT code, r²SCAN single point with density of states (12 atoms, 100 k-points, 968-point k-mesh for the density of states): 8 s on 16 vCPUs (AMD EPYC)."]}}